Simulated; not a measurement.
{"formula": "SrZnOS", "space_group": "P6_3mc", "property": "dielectric response", "method": {"name": "r²SCAN perturbation theory, at 0 K", "program": "dft", "known_error": "In our tests against measurements, in r²SCAN, electronic permittivities of main-group and closed-shell compounds were typically 4% too high (65 crystals), and static ones under 20 were 4% off (85, mostly measured at room temperature)."}, "notes": ["The indices and the reflectance, at normal incidence, hold well below the gap and above the vibrations, and the polarisability is by Clausius and Mossotti's relation. A single permittivity is a mean over directions, and the single index and the reflectance follow from the mean electronic permittivity. The principal indices are listed lowest first, and the birefringence is their spread.", "Tensors have x along a and y in the plane of a and b, and a Born tensor is that of the atom at its site's listed position, with a row for each direction of the field.", "The listed frequencies are harmonic, at Γ and transverse, with each degenerate set given once. Stability away from Γ wasn't calculated.", "The static permittivity is for a cell that keeps its shape, so it leaves out any part from a piezoelectric strain.", "The remaining notes are on the crystal's structure and ground state.", "The gap in r²SCAN is typically 20 to 30% too narrow, by our tests."], "caution": "Some of these results are doubtful; see the notes after them.", "values": {"static_permittivity": 10.2, "electronic_permittivity": 4.39, "ionic_permittivity": 5.77, "refractive_index": 2.1, "principal_refractive_indices": [1.975, 2.153, 2.153], "birefringence": 0.177, "reflectance_below_the_gap": 0.125, "electronic_polarisability_Å3_per_formula_unit": 9.71, "static_permittivity_tensor": [[10.7, 0, 0], [0, 10.7, 0], [0, 0, 9.04]], "electronic_permittivity_tensor": [[4.63, 0, 0], [0, 4.63, 0], [0, 0, 3.9]], "born_charges_e": [{"site": "Sr", "mean": 2.47, "tensor": [[2.46, 0, 0], [0, 2.46, 0], [0, 0, 2.5]]}, {"site": "Zn", "mean": 2.0, "tensor": [[2.14, 0, 0], [0, 2.14, 0], [0, 0, 1.71]]}, {"site": "O", "mean": -2.33, "tensor": [[-2.18, 0, 0], [0, -2.18, 0], [0, 0, -2.63]]}, {"site": "S", "mean": -2.15, "tensor": [[-2.43, 0, 0], [0, -2.43, 0], [0, 0, -1.58]]}], "infrared_active_frequencies_cm-1": [98, 160, 214, 241, 347, 550], "permittivity_that_each_adds": [0.0, 1.25, 3.0, 0.16, 1.05, 0.31], "other_optical_frequencies_cm-1": [64, 80, 111, 152, 215, 268, 348, 618], "highest_polar_longitudinal_frequency_cm-1": 617}, "structure": {"cell": {"a": 3.911, "c": 11.575}, "sites": [["Sr", "2b", "1/3", "2/3", 0], ["Zn", "2a", 0, 0, 0.2307], ["O", "2a", 0, 0, 0.0678], ["S", "2b", "1/3", "2/3", 0.3038]], "relaxed_in": "r²SCAN", "starting_structure": "a calculated one, made by putting other elements into a structure from the Materials Project or the Crystallography Open Database and relaxing it with the learned potential PET-OMat"}, "ground_state": {"method": "r²SCAN", "program": "dft", "energy_above_hull_meV_per_atom": 0, "magnetic_order": "none"}, "notes_on_the_results": {"notes": ["The k-mesh may be coarse for the vibrations. It wasn't refined further, since a small error in their forces would change the static permittivity by under 4%.", "Of the 5.77 that the ions add to the mean permittivity, 3.00 comes from the vibration at 214 cm⁻¹ (kinetic energy 75% S and 23% Zn), 1.25 from that at 160 cm⁻¹ (54% Sr, 28% S and 15% Zn) and 1.05 from that at 347 cm⁻¹ (87% O and 11% Sr). The polar vibrations' mean frequency, weighted by what each adds and taken over inverse squares, is 213 cm⁻¹.", "The lowest optical vibration's kinetic energy is 46% Sr and 36% Zn, and the highest one's 87% O and 11% Zn."]}, "run_times": {"this_property": ["r²SCAN DFPT Γ-point phonons, permittivity and Born charges with their ground state (8 atoms, 72 k-points, further k-points of its own for the field's response): 4 s on one H100 GPU."]}}